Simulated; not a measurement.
{"formula": "La6Pt13In4", "space_group": "Im-3m", "property": "optical response and colour of a metal", "method": {"name": "r²SCAN", "program": "dft", "known_error": "In our tests on 21 metals, its reflectance near 633 nm missed the measured one by 4 percentage points in the median, but by 19 to 28 in copper, TiN and AuAl₂, and in an earlier test by 38 in VN."}, "notes": ["The spectrum is that of independent particles, without local fields or spin–orbit coupling. The free electrons' damping isn't calculated, but taken as 0.1 eV. The transitions between bands are smeared by 0.1 eV, and their lifetimes, which would smooth peaks and dips, are left out.", "A reflectance is a flat surface's at normal incidence, and the colour is that of its mirror reflection in daylight. They and ε are means over polarisations. The film is free-standing and has that mean ε, and the sunlight is AM1.5G. The sphere is far smaller than the wavelength, and a value for a range is a mean over photon energy.", "r²SCAN misplaces the f levels of La, so the transitions from or to them are unreliable.", "The lowest plasmon is taken as the first energy at which ε₁ rises through zero with an ε₂ under 2, or under 5 if that zero is sharp. The strongest peak of energy loss can lie far higher. Over 8 eV ε₁ often grazes zero, so the plasmon can be many eV wide, and another zero could have counted. Its energy hasn't been tested against measurement."], "values": {"unscreened_plasma_energy_of_free_electrons_eV": 2.1, "lowest_plasmon_eV": 12.12, "interband_onset_eV": null, "reflectance_percent": {"450 nm": 47, "550 nm": 48, "633 nm": 54, "650 nm": 54}, "permittivity_at_633_nm": {"ε1": -1.2, "ε2": 19}, "interband_ε2": {"0.5 eV": 50, "0.75 eV": 43, "1 eV": 52, "1.25 eV": 34, "1.5 eV": 22, "2 eV": 17, "3 eV": 14, "5 eV": 8.9}, "plasmonic_quality_−ε1/ε2_at_633_nm": 0.06, "colour_CIELAB": {"L*": 75, "a*": 4, "b*": 2, "C*": 4}, "sunlight_absorbed_by_an_opaque_piece_percent": 45, "daylight_through_a_10_nm_film_percent": 28, "absorption_of_a_small_sphere_in_water_um2_per_um3": {"400 to 700 nm": 15, "700 to 1350 nm": 5.1}, "mean_interband_ε2_from_800_to_2500_nm": 40}, "structure": {"cell": {"a": 9.935}, "sites": [["La", "12e", 0.303, 0, 0], ["Pt", "2a", 0, 0, 0], ["Pt", "24h", 0, 0.3275, 0.3275], ["In", "8c", 0.25, 0.25, 0.25]], "relaxed_in": "r²SCAN", "starting_structure": "a guess, made by putting other elements into a known structure and scaling its cell"}, "ground_state": {"method": "r²SCAN", "program": "dft", "energy_above_hull_meV_per_atom": 22, "magnetic_order": "none"}, "notes_on_the_results": {"notes": ["The mean ε₁ first rises through zero at 0.31 eV, but with an ε₂ of 74 that is too damped to count as a plasmon. The lowest zero that is sharp, or has little loss, is the plasmon at 12.12 eV.", "Up to 8 eV, the mean ε₂ of the transitions between bands has a local peak of 52 at 1.0 eV. It is already over 1 at 0.3 eV, the lowest energy that is looked at, so no onset is given. A clear window, in which it stays under 1 just above the plasmon, is looked for only where the plasmon lies under 5 eV.", "The absorption of a small sphere of it in water has no strong, clear peak between 0.5 and 5 eV, but rises to 58 μm² per μm³ by 5 eV. The sphere's plasmon needs ε₁ near −3.5 and a small ε₂."]}, "run_times": {"this_property": ["r²SCAN single point with independent-particle optics (23 atoms, 5×5×5 k-mesh, 453 bands, k·p interpolation between the k-points): 6.6 min on 4 vCPUs (Intel Xeon)."]}}